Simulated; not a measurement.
{"formula": "K4EuP2S8", "space_group": "Ibam", "property": "Mössbauer parameters", "of": {"nucleus": "151Eu"}, "method": {"name": "r²SCAN+rVV10", "program": "dft", "known_error": "In our tests its isomer shifts missed 26 measured ones by 1.3 mm/s on average, of a range of 14."}, "notes": ["The parameters are for atoms at rest. Velocities are for the γ ray of 21.54 keV. The coupling is eQVzz, for the ground level's tabulated quadrupole moment Q of +903 mb (Stone, IAEA, INDC(NDS)-0833, 2021).", "The isomer shift is against EuF₃, from the density at the nucleus by a straight line that is fitted to the measured shifts of 26 sites. It spreads the shifts of Eu(II) about half as widely again as they are measured. For Eu(III) it has held only in oxides and a fluoride. Beside Cl and Br, r²SCAN left that ion partly divalent, and its shift 4 mm/s too low. We haven't compared this nucleus's calculated couplings with measured ones.", "Spin–orbit coupling is left out, which can move the gradients at and beside Eu. In our tests it moved some heavy elements' by next to nothing, and Bi's in Bi₂Se₃ by over half.", "The gradients are those of the magnetic state, whose order, uneven filling of the orbitals or slight distortion can give a site a gradient or an asymmetry that the structure's symmetry forbids.", "The remaining notes are on the crystal's structure and ground state.", "r²SCAN can make the volume of a compound of divalent Eu 5% too small.", "r²SCAN puts europium's filled 4f states too high, so the real gap may be much wider than r²SCAN's.", "r²SCAN+rVV10 can choose the wrong magnetic order, or give one to a crystal that really has none."], "caution": "The crystal's structure or ground state is in some doubt; see the notes after the results.", "values": {"sites": {"Eu": {"isomer_shift_mm_per_s": -13.2, "quadrupole_coupling_mm_per_s": 4.91, "Vzz_1e21_V_per_m2": 3.9, "asymmetry": 0.56, "Vzz_axis": "along b"}}}, "structure": {"cell": {"a": 8.722, "b": 17.993, "c": 9.676}, "sites": [["K", "8g", 0, 0.2425, 0.25], ["K", "8j", 0.122, 0.4175, 0], ["Eu", "4a", 0, 0, 0.25], ["P", "8j", 0.2042, 0.1292, 0], ["S", "8j", 0.0267, 0.8949, 0], ["S", "8j", 0.2457, 0.2403, 0], ["S", "16k", 0.2026, 0.4195, 0.3289]], "relaxed_in": "r²SCAN+rVV10", "starting_structure": "a measured one from the Crystallography Open Database"}, "ground_state": {"method": "r²SCAN+rVV10", "program": "dft", "energy_above_hull_meV_per_atom": 0, "magnetic_order": "ferromagnetic", "kind_of_order_is_decided_in_this_method": false}, "notes_on_the_results": {"notes": ["No hyperfine field is given, since in our tests at Eu and Gd its contact part was 3 to 8 times the whole measured field.", "The remaining notes are on the crystal's structure and ground state.", "The magnetic order is undecided, since the lowest states are too close to rank with confidence."]}, "run_times": {"this_property": ["r²SCAN+rVV10 single point with electric field gradients (30 atoms, 80 k-points, spin-polarised): 1.7 min on 16 vCPUs (AMD EPYC)."]}}